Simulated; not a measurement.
{"formula": "SrNbRuAs2", "space_group": "I-4m2", "property": "relaxed structure and formation energy", "method": {"name": "r²SCAN", "program": "dft", "known_error": "On compounds other than oxides and halides in our tests, it missed measured formation enthalpies by 0.06 eV per atom and volumes by 1.6% on average. Its competing phases and elements may have used any of our builds. Put on one zero, their energies agreed within 0.13 meV per atom in nine of ten, but about one magnetic run in fifty ended in another state."}, "notes": ["A learned potential took the relaxation's first steps, and DFT finished it. No distortion of lower symmetry was looked for, except any that an order of spins or orbitals brings, so the crystal may be unstable against one.", "The hull is built from a list of measured and predicted phases of these elements, in the same method. Most of those were relaxed by a learned potential and then loosely by DFT, which in a few left the potential's cell as it was.", "In our tests the cohesive energies of 22 transition metals missed by 0.4 eV per atom on average, and a compound carries its elements' errors in proportion.", "The states at the Fermi level are averaged over about 0.1 eV.", "Our list of phases has no other structure of this formula, so none was compared."], "values": {"formation_energy_eV_per_atom": -0.771, "energy_above_hull_meV_per_atom": 108, "cohesive_energy_eV_per_atom": 4.82, "band_gap_eV": 0.0, "states_at_fermi_level_per_eV_per_atom": 0.45, "unenhanced_sommerfeld_coefficient_mJ_per_K2_per_mol_of_atoms": 1.05, "density_g_per_cm3": 6.75, "volume_Å3_per_atom": 21.23, "magnetic_order": "none", "dimensions_of_bonding": 3, "is_polar": false, "nearest_neighbours_Å": {"Nb–As": 2.56, "Ru–As": 2.56, "Sr–As": 3.31}, "neighbours": {"Sr": "8 As at 3.31 Å [SrAs₈ cube]", "Nb": "4 As at 2.56 Å and 4 Ru at 2.82 Å [NbAs₄ tetrahedron, angles 102 to 113°]", "Ru": "4 As at 2.56 Å and 4 Nb at 2.82 Å [RuAs₄ tetrahedron, angles 102 to 113°]", "As": "2 Nb at 2.56 Å, 2 Ru at 2.56 Å and 4 Sr at 3.31 Å"}, "shortest_distances_of_other_pairs_Å": {"Sr–Nb": 3.9, "Sr–Ru": 3.9, "Sr–Sr": 3.98, "Nb–Nb": 3.98, "Ru–Ru": 3.98}, "lowest_mixture_of_other_formulas": [{"formula": "NbRuAs", "space_group": "F-43m", "share_of_atoms": 0.4, "formation_energy_eV_per_atom": -0.602, "structure_is_by_analogy": true}, {"formula": "Sr5As4", "space_group": "Cmce", "share_of_atoms": 0.3, "formation_energy_eV_per_atom": -1.346, "structure_is_by_analogy": true}, {"formula": "SrRu2As2", "space_group": "I4/mmm", "share_of_atoms": 0.167, "formation_energy_eV_per_atom": -0.769, "structure_is_from": "the Materials Project"}, {"formula": "NbAs", "space_group": "I4_1md", "share_of_atoms": 0.133, "formation_energy_eV_per_atom": -0.792, "structure_is_from": "the Materials Project"}], "energy_above_that_mixture_meV_per_atom": 108}, "structure": {"cell": {"a": 3.981, "c": 13.396}, "sites": [["Sr", "2a", 0, 0, 0], ["Nb", "2c", 0, 0.5, 0.25], ["Ru", "2d", 0, 0.5, 0.75], ["As", "4e", 0, 0, 0.3705]], "relaxed_in": "r²SCAN", "before_relaxation": {"source": "a calculated one from the Alexandria database", "space_group": "I-4m2", "cell": {"a": 4.025, "c": 13.262}, "sites": [["Sr", "2a", 0, 0, 0], ["Nb", "2c", 0, 0.5, 0.25], ["Ru", "2d", 0, 0.5, 0.75], ["As", "4e", 0, 0, 0.3718]]}}, "notes_on_the_results": {"notes": ["Through its 8 As, Sr shares faces with 4 Sr, edges with 4 Sr, 4 Nb and 4 Ru, and corners with 8 Nb and 8 Ru. Through its 4 As, Nb shares edges with 4 Sr and 4 Ru, and corners with 8 Sr and 4 Nb (Nb–As–Nb 102°). Through its 4 As, Ru shares edges with 4 Sr and 4 Nb, and corners with 8 Sr and 4 Ru (Ru–As–Ru 102°).", "The formation energy is relative to fcc Sr (ferromagnetic in r²SCAN, unlike the real metal; the moments lower that metal by about 8 meV per Sr atom), bcc Nb, hcp Ru and black As (not its usual form).", "No lower state came from starting with parallel or opposed spins."]}, "run_times": {"relaxation_and_ground_state": ["The learned potential PET-MAD, first guess at the structure, which DFT may not use (5 atoms): 14 s on 4 vCPUs (AMD EPYC).", "r²SCAN single point, 10 runs: from 8 s (5 atoms, 392 k-points, light settings) to 23 s (10 atoms, 196 k-points, spin-polarised, light settings) on 4 vCPUs, summing to 2.1 min.", "r²SCAN single point (10 atoms, 288 k-points, spin-polarised, light settings): 46 s on 16 vCPUs (Intel Xeon).", "r²SCAN relaxation (5 atoms, 400 k-points, 5 steps): 16 s on 4 vCPUs (Intel Xeon).", "r²SCAN single point with band energies (5 atoms, 400 k-points, bands at 184 k-points): 16 s on 4 vCPUs (Intel Xeon).", "Together these used 24 vCPU-minutes."]}}